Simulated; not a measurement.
{"series": "infrared bands: on amorphous SiO₂ with 4.1 OH per nm²: Si(nPr)L₃ binds at O–H and loses L as HL", "what_changes": "the ligand L", "about": "These values are gathered from the members' own records, and the series may have further members that aren't given here. A pair of members is compared in the methods that have both. The methods disagree on it if two put it in opposite orders, each by more than any stated margin, and it's otherwise too close to tell if one is within that margin. Signs are counted likewise. A percentage is null where the mean size is within the margin. Agreement between methods doesn't show that they're right.", "quantities": [{"quantity": "the harmonic wavenumber of the mean C–H stretch of CH₃ on C, after the step, in cm⁻¹", "methods_and_checks": ["Plane-wave PAW DFT on slabs in VASP 6.6.1, with each method's force constants at its own minimum, for the atoms around the named group alone. In the quantity's name, M stands for an added group's central atom, A for one of the face's own atoms other than C, N, O or a chalcogen, and Hal for a halogen. A mean is over r²SCAN+rVV10's modes of that motion, by our code's assignment, whatever their phase or intensity, so neither it nor a highest mode need be where a member's band peaks. The other methods' modes are matched to those. Anharmonicity, which these values lack, lowers a stretch of H by about 4%, or more if it's hydrogen-bonded. Against 27 measured bands of groups on oxides and nitrides, mostly as powders or films, r²SCAN+rVV10's wavenumbers (with anharmonicity for stretches of H, and otherwise harmonic) are a median 1.5% off, or 27 cm⁻¹, with 11 too high. 25 are within 6%, and the worst is 9% off. Of 24 differences of 20 cm⁻¹ or more between like bands, 19 have the right sign, and their median error is 60%. 2 more measured bands couldn't be matched with a calculated one. 1 hadn't finished, and couldn't turn the verdict. That missed our marks, which were a median of 2.5%, nine in ten within 6%, four signs in five, and differences to 50%."], "members": [{"member": "Cl", "r²SCAN+rVV10": 3073.0, "rev-vdW-DF2": 2989.0, "PBEsol": 3011.0}, {"member": "OMe", "r²SCAN+rVV10": 3068.0, "rev-vdW-DF2": 2984.0, "PBEsol": 3006.0}], "agreement": {"margin": 10.0, "all methods": {"on_each_member's_sign": {"agree": 2, "disagree": 0}, "on_each_pair's_order": {"agree": 0, "disagree": 0, "too_close_to_tell": 1}}, "rev-vdW-DF2 against r²SCAN+rVV10": {"on_each_member's_sign": {"agree": 2, "disagree": 0}, "on_each_pair's_order": {"agree": 0, "disagree": 0, "too_close_to_tell": 1}, "mean_difference": -84.0, "mean_absolute_difference_as_percent_of_the_mean_size": 2.7, "mean_absolute_difference_in_changes_between_members_as_percent_of_their_mean_size": null}, "PBEsol against r²SCAN+rVV10": {"on_each_member's_sign": {"agree": 2, "disagree": 0}, "on_each_pair's_order": {"agree": 0, "disagree": 0, "too_close_to_tell": 1}, "mean_difference": -62.0, "mean_absolute_difference_as_percent_of_the_mean_size": 2.0, "mean_absolute_difference_in_changes_between_members_as_percent_of_their_mean_size": null}}}, {"quantity": "the harmonic wavenumber of the mean C–H stretch of CH₂ on two C, after the step, in cm⁻¹", "methods_and_checks": ["Plane-wave PAW DFT on slabs in VASP 6.6.1, with each method's force constants at its own minimum, for the atoms around the named group alone. In the quantity's name, M stands for an added group's central atom, A for one of the face's own atoms other than C, N, O or a chalcogen, and Hal for a halogen. A mean is over r²SCAN+rVV10's modes of that motion, by our code's assignment, whatever their phase or intensity, so neither it nor a highest mode need be where a member's band peaks. The other methods' modes are matched to those. Anharmonicity, which these values lack, lowers a stretch of H by about 4%, or more if it's hydrogen-bonded. Against 27 measured bands of groups on oxides and nitrides, mostly as powders or films, r²SCAN+rVV10's wavenumbers (with anharmonicity for stretches of H, and otherwise harmonic) are a median 1.5% off, or 27 cm⁻¹, with 11 too high. 25 are within 6%, and the worst is 9% off. Of 24 differences of 20 cm⁻¹ or more between like bands, 19 have the right sign, and their median error is 60%. 2 more measured bands couldn't be matched with a calculated one. 1 hadn't finished, and couldn't turn the verdict. That missed our marks, which were a median of 2.5%, nine in ten within 6%, four signs in five, and differences to 50%."], "members": [{"member": "Cl", "r²SCAN+rVV10": 3023.0, "rev-vdW-DF2": 2943.0, "PBEsol": 2963.0}, {"member": "OMe", "r²SCAN+rVV10": 3028.0, "rev-vdW-DF2": 2947.0, "PBEsol": 2965.0}], "agreement": {"margin": 10.0, "all methods": {"on_each_member's_sign": {"agree": 2, "disagree": 0}, "on_each_pair's_order": {"agree": 0, "disagree": 0, "too_close_to_tell": 1}}, "rev-vdW-DF2 against r²SCAN+rVV10": {"on_each_member's_sign": {"agree": 2, "disagree": 0}, "on_each_pair's_order": {"agree": 0, "disagree": 0, "too_close_to_tell": 1}, "mean_difference": -80.5, "mean_absolute_difference_as_percent_of_the_mean_size": 2.7, "mean_absolute_difference_in_changes_between_members_as_percent_of_their_mean_size": null}, "PBEsol against r²SCAN+rVV10": {"on_each_member's_sign": {"agree": 2, "disagree": 0}, "on_each_pair's_order": {"agree": 0, "disagree": 0, "too_close_to_tell": 1}, "mean_difference": -61.5, "mean_absolute_difference_as_percent_of_the_mean_size": 2.0, "mean_absolute_difference_in_changes_between_members_as_percent_of_their_mean_size": null}}}, {"quantity": "the harmonic wavenumber of the mean C–H stretch of CH₂ on C and M, after the step, in cm⁻¹", "methods_and_checks": ["Plane-wave PAW DFT on slabs in VASP 6.6.1, with each method's force constants at its own minimum, for the atoms around the named group alone. In the quantity's name, M stands for an added group's central atom, A for one of the face's own atoms other than C, N, O or a chalcogen, and Hal for a halogen. A mean is over r²SCAN+rVV10's modes of that motion, by our code's assignment, whatever their phase or intensity, so neither it nor a highest mode need be where a member's band peaks. The other methods' modes are matched to those. Anharmonicity, which these values lack, lowers a stretch of H by about 4%, or more if it's hydrogen-bonded. Against 27 measured bands of groups on oxides and nitrides, mostly as powders or films, r²SCAN+rVV10's wavenumbers (with anharmonicity for stretches of H, and otherwise harmonic) are a median 1.5% off, or 27 cm⁻¹, with 11 too high. 25 are within 6%, and the worst is 9% off. Of 24 differences of 20 cm⁻¹ or more between like bands, 19 have the right sign, and their median error is 60%. 2 more measured bands couldn't be matched with a calculated one. 1 hadn't finished, and couldn't turn the verdict. That missed our marks, which were a median of 2.5%, nine in ten within 6%, four signs in five, and differences to 50%."], "members": [{"member": "Cl", "note": "Here it's the mean C–H stretch of CH₂ on C and Si.", "r²SCAN+rVV10": 3027.0, "rev-vdW-DF2": 2947.0, "PBEsol": 2966.0}, {"member": "OMe", "note": "Here it's the mean C–H stretch of CH₂ on C and Si.", "r²SCAN+rVV10": 3014.0, "rev-vdW-DF2": 2933.0, "PBEsol": 2951.0}], "agreement": {"margin": 10.0, "all methods": {"on_each_member's_sign": {"agree": 2, "disagree": 0}, "on_each_pair's_order": {"agree": 1, "disagree": 0}}, "rev-vdW-DF2 against r²SCAN+rVV10": {"on_each_member's_sign": {"agree": 2, "disagree": 0}, "on_each_pair's_order": {"agree": 1, "disagree": 0}, "mean_difference": -80.5, "mean_absolute_difference_as_percent_of_the_mean_size": 2.7, "mean_absolute_difference_in_changes_between_members_as_percent_of_their_mean_size": 7.7}, "PBEsol against r²SCAN+rVV10": {"on_each_member's_sign": {"agree": 2, "disagree": 0}, "on_each_pair's_order": {"agree": 1, "disagree": 0}, "mean_difference": -62.0, "mean_absolute_difference_as_percent_of_the_mean_size": 2.1, "mean_absolute_difference_in_changes_between_members_as_percent_of_their_mean_size": 15.4}}}, {"quantity": "the harmonic wavenumber of the mean scissor of CH₂ on C and M, after the step, in cm⁻¹", "methods_and_checks": ["Plane-wave PAW DFT on slabs in VASP 6.6.1, with each method's force constants at its own minimum, for the atoms around the named group alone. In the quantity's name, M stands for an added group's central atom, A for one of the face's own atoms other than C, N, O or a chalcogen, and Hal for a halogen. A mean is over r²SCAN+rVV10's modes of that motion, by our code's assignment, whatever their phase or intensity, so neither it nor a highest mode need be where a member's band peaks. The other methods' modes are matched to those. Anharmonicity, which these values lack, lowers a stretch of H by about 4%, or more if it's hydrogen-bonded. Against 27 measured bands of groups on oxides and nitrides, mostly as powders or films, r²SCAN+rVV10's wavenumbers (with anharmonicity for stretches of H, and otherwise harmonic) are a median 1.5% off, or 27 cm⁻¹, with 11 too high. 25 are within 6%, and the worst is 9% off. Of 24 differences of 20 cm⁻¹ or more between like bands, 19 have the right sign, and their median error is 60%. 2 more measured bands couldn't be matched with a calculated one. 1 hadn't finished, and couldn't turn the verdict. That missed our marks, which were a median of 2.5%, nine in ten within 6%, four signs in five, and differences to 50%."], "members": [{"member": "Cl", "note": "Here it's the mean scissor of CH₂ on C and Si.", "r²SCAN+rVV10": 1419.0, "rev-vdW-DF2": 1382.0, "PBEsol": 1359.0}, {"member": "OMe", "note": "Here it's the mean scissor of CH₂ on C and Si.", "r²SCAN+rVV10": 1431.0, "rev-vdW-DF2": 1389.0, "PBEsol": 1366.0}], "agreement": {"margin": 10.0, "all methods": {"on_each_member's_sign": {"agree": 2, "disagree": 0}, "on_each_pair's_order": {"agree": 0, "disagree": 0, "too_close_to_tell": 1}}, "rev-vdW-DF2 against r²SCAN+rVV10": {"on_each_member's_sign": {"agree": 2, "disagree": 0}, "on_each_pair's_order": {"agree": 0, "disagree": 0, "too_close_to_tell": 1}, "mean_difference": -39.5, "mean_absolute_difference_as_percent_of_the_mean_size": 2.8, "mean_absolute_difference_in_changes_between_members_as_percent_of_their_mean_size": 41.7}, "PBEsol against r²SCAN+rVV10": {"on_each_member's_sign": {"agree": 2, "disagree": 0}, "on_each_pair's_order": {"agree": 0, "disagree": 0, "too_close_to_tell": 1}, "mean_difference": -62.5, "mean_absolute_difference_as_percent_of_the_mean_size": 4.4, "mean_absolute_difference_in_changes_between_members_as_percent_of_their_mean_size": 41.7}}}, {"quantity": "the harmonic wavenumber of the mean umbrella of CH₃ on C, after the step, in cm⁻¹", "methods_and_checks": ["Plane-wave PAW DFT on slabs in VASP 6.6.1, with each method's force constants at its own minimum, for the atoms around the named group alone. In the quantity's name, M stands for an added group's central atom, A for one of the face's own atoms other than C, N, O or a chalcogen, and Hal for a halogen. A mean is over r²SCAN+rVV10's modes of that motion, by our code's assignment, whatever their phase or intensity, so neither it nor a highest mode need be where a member's band peaks. The other methods' modes are matched to those. Anharmonicity, which these values lack, lowers a stretch of H by about 4%, or more if it's hydrogen-bonded. Against 27 measured bands of groups on oxides and nitrides, mostly as powders or films, r²SCAN+rVV10's wavenumbers (with anharmonicity for stretches of H, and otherwise harmonic) are a median 1.5% off, or 27 cm⁻¹, with 11 too high. 25 are within 6%, and the worst is 9% off. Of 24 differences of 20 cm⁻¹ or more between like bands, 19 have the right sign, and their median error is 60%. 2 more measured bands couldn't be matched with a calculated one. 1 hadn't finished, and couldn't turn the verdict. That missed our marks, which were a median of 2.5%, nine in ten within 6%, four signs in five, and differences to 50%."], "members": [{"member": "Cl", "r²SCAN+rVV10": 1396.0, "rev-vdW-DF2": 1362.0, "PBEsol": 1340.0}, {"member": "OMe", "r²SCAN+rVV10": 1396.0, "rev-vdW-DF2": 1362.0, "PBEsol": 1338.0}], "agreement": {"margin": 10.0, "all methods": {"on_each_member's_sign": {"agree": 2, "disagree": 0}, "on_each_pair's_order": {"agree": 0, "disagree": 0, "too_close_to_tell": 1}}, "rev-vdW-DF2 against r²SCAN+rVV10": {"on_each_member's_sign": {"agree": 2, "disagree": 0}, "on_each_pair's_order": {"agree": 0, "disagree": 0, "too_close_to_tell": 1}, "mean_difference": -34.0, "mean_absolute_difference_as_percent_of_the_mean_size": 2.4, "mean_absolute_difference_in_changes_between_members_as_percent_of_their_mean_size": null}, "PBEsol against r²SCAN+rVV10": {"on_each_member's_sign": {"agree": 2, "disagree": 0}, "on_each_pair's_order": {"agree": 0, "disagree": 0, "too_close_to_tell": 1}, "mean_difference": -57.0, "mean_absolute_difference_as_percent_of_the_mean_size": 4.1, "mean_absolute_difference_in_changes_between_members_as_percent_of_their_mean_size": null}}}, {"quantity": "the harmonic wavenumber of the highest heavy-atom stretch of CH₃ on C, after the step, in cm⁻¹", "methods_and_checks": ["Plane-wave PAW DFT on slabs in VASP 6.6.1, with each method's force constants at its own minimum, for the atoms around the named group alone. In the quantity's name, M stands for an added group's central atom, A for one of the face's own atoms other than C, N, O or a chalcogen, and Hal for a halogen. A mean is over r²SCAN+rVV10's modes of that motion, by our code's assignment, whatever their phase or intensity, so neither it nor a highest mode need be where a member's band peaks. The other methods' modes are matched to those. Anharmonicity, which these values lack, lowers a stretch of H by about 4%, or more if it's hydrogen-bonded. Against 27 measured bands of groups on oxides and nitrides, mostly as powders or films, r²SCAN+rVV10's wavenumbers (with anharmonicity for stretches of H, and otherwise harmonic) are a median 1.5% off, or 27 cm⁻¹, with 11 too high. 25 are within 6%, and the worst is 9% off. Of 24 differences of 20 cm⁻¹ or more between like bands, 19 have the right sign, and their median error is 60%. 2 more measured bands couldn't be matched with a calculated one. 1 hadn't finished, and couldn't turn the verdict. That missed our marks, which were a median of 2.5%, nine in ten within 6%, four signs in five, and differences to 50%."], "members": [{"member": "Cl", "r²SCAN+rVV10": 1044.0, "rev-vdW-DF2": 1021.0, "PBEsol": 1033.0}, {"member": "OMe", "r²SCAN+rVV10": 1047.0, "rev-vdW-DF2": 1023.0, "PBEsol": 1032.0}], "agreement": {"margin": 10.0, "all methods": {"on_each_member's_sign": {"agree": 2, "disagree": 0}, "on_each_pair's_order": {"agree": 0, "disagree": 0, "too_close_to_tell": 1}}, "rev-vdW-DF2 against r²SCAN+rVV10": {"on_each_member's_sign": {"agree": 2, "disagree": 0}, "on_each_pair's_order": {"agree": 0, "disagree": 0, "too_close_to_tell": 1}, "mean_difference": -23.5, "mean_absolute_difference_as_percent_of_the_mean_size": 2.2, "mean_absolute_difference_in_changes_between_members_as_percent_of_their_mean_size": null}, "PBEsol against r²SCAN+rVV10": {"on_each_member's_sign": {"agree": 2, "disagree": 0}, "on_each_pair's_order": {"agree": 0, "disagree": 0, "too_close_to_tell": 1}, "mean_difference": -13.0, "mean_absolute_difference_as_percent_of_the_mean_size": 1.2, "mean_absolute_difference_in_changes_between_members_as_percent_of_their_mean_size": null}}}, {"quantity": "the harmonic wavenumber of the highest heavy-atom stretch of O on A and M, after the step, in cm⁻¹", "methods_and_checks": ["Plane-wave PAW DFT on slabs in VASP 6.6.1, with each method's force constants at its own minimum, for the atoms around the named group alone. In the quantity's name, M stands for an added group's central atom, A for one of the face's own atoms other than C, N, O or a chalcogen, and Hal for a halogen. A mean is over r²SCAN+rVV10's modes of that motion, by our code's assignment, whatever their phase or intensity, so neither it nor a highest mode need be where a member's band peaks. The other methods' modes are matched to those. Anharmonicity, which these values lack, lowers a stretch of H by about 4%, or more if it's hydrogen-bonded. Against 27 measured bands of groups on oxides and nitrides, mostly as powders or films, r²SCAN+rVV10's wavenumbers (with anharmonicity for stretches of H, and otherwise harmonic) are a median 1.5% off, or 27 cm⁻¹, with 11 too high. 25 are within 6%, and the worst is 9% off. Of 24 differences of 20 cm⁻¹ or more between like bands, 19 have the right sign, and their median error is 60%. 2 more measured bands couldn't be matched with a calculated one. 1 hadn't finished, and couldn't turn the verdict. That missed our marks, which were a median of 2.5%, nine in ten within 6%, four signs in five, and differences to 50%."], "members": [{"member": "Cl", "note": "Here it's the highest heavy-atom stretch of O on two Si.", "r²SCAN+rVV10": 1149.0, "rev-vdW-DF2": 1107.0, "PBEsol": 1119.0}, {"member": "OMe", "note": "Here it's the highest heavy-atom stretch of O on two Si.", "r²SCAN+rVV10": 1166.0, "rev-vdW-DF2": 1126.0, "PBEsol": 1118.0}], "agreement": {"margin": 10.0, "all methods": {"on_each_member's_sign": {"agree": 2, "disagree": 0}, "on_each_pair's_order": {"agree": 0, "disagree": 0, "too_close_to_tell": 1}}, "rev-vdW-DF2 against r²SCAN+rVV10": {"on_each_member's_sign": {"agree": 2, "disagree": 0}, "on_each_pair's_order": {"agree": 1, "disagree": 0}, "mean_difference": -41.0, "mean_absolute_difference_as_percent_of_the_mean_size": 3.5, "mean_absolute_difference_in_changes_between_members_as_percent_of_their_mean_size": 11.8}, "PBEsol against r²SCAN+rVV10": {"on_each_member's_sign": {"agree": 2, "disagree": 0}, "on_each_pair's_order": {"agree": 0, "disagree": 0, "too_close_to_tell": 1}, "mean_difference": -39.0, "mean_absolute_difference_as_percent_of_the_mean_size": 3.4, "mean_absolute_difference_in_changes_between_members_as_percent_of_their_mean_size": 105.9}}}]}